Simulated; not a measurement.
{"formula": "CuGaCr4Se8", "space_group": "F-43m", "property": "electronic permittivity and Born charges", "method": {"name": "HSE06 perturbation theory, with the ions held, on the structure from r²SCAN, in its magnetic order", "program": "dft", "known_error": "In our tests of HSE06 on 15 magnetic insulators, beside four in which it gave no value or didn't finish, the electronic permittivity was typically 6% from the measured one, and no crystal's mean error was much over 10%, except in two compounds of Eu, whose values were 20 and 51% too high."}, "notes": ["HSE06, or a U, can also open a gap in a crystal that is really a metal, and an insulator's response then doesn't apply to it.", "The indices and the reflectance, at normal incidence, hold well below the gap and above the vibrations, and the polarisability is by Clausius and Mossotti's relation.", "Tensors have x along a and y in the plane of a and b, and a Born tensor is that of the atom at its site's listed position, with a row for each direction of the field. An element's sites are numbered in the structure's order.", "The structure's stability wasn't tested in HSE06.", "The remaining notes are on the crystal's structure and ground state.", "r²SCAN can give a metal moments that are too large, or that the real one lacks, and can choose the wrong order."], "caution": "Some of these results are doubtful; see the notes after them.", "values": {"electronic_permittivity": 9.95, "refractive_index": 3.15, "principal_refractive_indices": [3.155, 3.155, 3.155], "birefringence": 0.0, "reflectance_below_the_gap": 0.269, "electronic_polarisability_Å3_per_formula_unit": 51.7, "electronic_permittivity_tensor": [[9.95, 0, 0], [0, 9.95, 0], [0, 0, 9.95]], "born_charges_e": [{"site": "Cu", "mean": 0.68}, {"site": "Ga", "mean": 3.03}, {"site": "Cr", "mean": 1.94, "tensor": [[1.94, 0.5, 0.5], [0.5, 1.94, 0.5], [0.5, 0.5, 1.94]]}, {"site": "Se1", "mean": -1.82, "tensor": [[-1.82, -0.33, -0.33], [-0.33, -1.82, -0.33], [-0.33, -0.33, -1.82]]}, {"site": "Se2", "mean": -1.05, "tensor": [[-1.05, 0.08, 0.08], [0.08, -1.05, 0.08], [0.08, 0.08, -1.05]]}]}, "structure": {"cell": {"a": 10.495}, "sites": [["Cu", "4a", 0, 0, 0], ["Ga", "4c", 0.25, 0.25, 0.25], ["Cr", "16e", 0.629, 0.629, 0.629], ["Se", "16e", 0.3839, 0.3839, 0.3839], ["Se", "16e", 0.8672, 0.8672, 0.8672]], "relaxed_in": "r²SCAN", "starting_structure": "a calculated one from the Materials Project"}, "ground_state": {"method": "r²SCAN", "program": "dft", "energy_above_hull_meV_per_atom": 0, "magnetic_order": "ferromagnetic", "kind_of_order_is_decided_in_this_method": false}, "notes_on_the_results": {"notes": ["The field's first k-mesh was too coarse, so HSE06's response is from a finer one. The DFT code puts the error of ε∞ from its k-points at 0.14, or 1.4% of its mean, which is within the 5% that we allow.", "The crystal has no gap in r²SCAN, and a separate run found one of 0.33 eV in HSE06.", "Where the gap without exact exchange is narrow or closed, as it is here, HSE06's electronic permittivity can be far off.", "The remaining notes are on the crystal's structure and ground state.", "The magnetic order is undecided, since the lowest states are too close to rank with confidence.", "The gap depends on the order: in r²SCAN and on the same k-points, another state, with opposed spins and no net moment, has a gap of 0.59 eV.", "The ground state's bands, in r²SCAN, touch or overlap only slightly, and that functional can close a real gap."]}, "run_times": {"this_property": ["HSE06 single point (14 atoms, 3×3×3 k-mesh, spin-polarised): 54 s on 16 vCPUs (Intel Xeon).", "HSE06 DFPT permittivity and Born charges with their ground state, 2 runs (14 atoms, 2×2×2 k-mesh for the exact exchange in that response, spin-polarised): 12 min (3×3×3 k-mesh, 6×6×6 k-mesh for the field's response in a reduced basis) and 26 min (5×5×5 k-mesh, 10×10×10 k-mesh for the field's response in a reduced basis) on 32 vCPUs (AMD EPYC).", "Together these used 21 vCPU-hours."]}}